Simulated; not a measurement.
{"material": "CaAlSi", "space_group": "P-6m2 (187)", "method": "Plane-wave PAW DFT in our DFT code, on a perfect, fully ordered crystal, which may really be disordered, or stable only at another pressure or temperature. The main method, r²SCAN, relaxed it at 0 K within its space group, and searched its primitive cell for a lower electronic or magnetic state. Its Fermi surface is in r²SCAN, PBEsol, LAK (the meta-GGA of Lebeda, Aschebrock and Kümmel) and HSE06, all from that structure and any moments, with no further search. Spin–orbit coupling is left out unless it's named. The interpolated bands were cut into sheets at a row of energies, for a thermal mean at 295 K, and Chambers's formula was summed over the electrons' semiclassical orbits on them, without magnetic breakdown. Except in any section on phonons, the scattering isn't calculated. Every state is assumed to have either the same mean free path λ or the same relaxation time, whose size then cancels from the weak-field Hall coefficient.", "definitions": "The Hall tensor R is that of E = (R B) × J, and is negative for electrons. Its mean is a third of its trace. The Hall density is 1/|eR|, from that mean, and counts the carriers only for a single round pocket. ρλ is the resistivity times an equal path, and its mean is that of the mean conductivity. The Hall mobility is the size of the mean R over the mean resistivity, so in an anisotropic metal it mixes directions. It's left out where the anisotropy is extreme, or puts it above the mobility for every choice of axes. The ballistic conductance is per area of the named plane. x lies along a, y in the plane of a and b, and z at right angles to both.", "tests": "Our tests, as shares of a Hall tensor's largest component (or of 0.5e-10 m³/C, if that is more), for assumed scattering: in the main method, finer meshes and sheets moved about 4,000 metals' tensors at 0 K by a median 0.3%, about one in 100 by over 10%, and the worst by 56%. Our own sum over the triangles stands in for the orbits where the usual sheets failed, where ρλ differs over tenfold between directions, or where the tensors at 0 and 295 K lie very far apart. In PBEsol, VASP with BoltzTraP2 repeated 131 cells of up to 8 atoms within a median 2.5% for equal paths and 5% for equal times, though a tenth were over about 20% off, and the worst 73%. The finer settings moved the mean transverse magnetoresistance at 100 T nm by a median 0.3% of itself and up to 20%, where it's over 0.001%. HSE06's k-mesh is twice as coarse as the others', and neither it nor the phonons' meshes were tested.", "lab_check": "Our Hall coefficients missed their lab check, which was fixed beforehand for equal paths. In 15 nonmagnetic compounds at room temperature, two of them silicides and none an aluminide, the main method's differed from the measured ones by a median 59%, with one sign wrong, and 5 of 14 elements' signs were wrong too. For equal times the compounds' differed by 57%, with no sign wrong. With the phonons' own scattering they differed by 39%, with no sign wrong, in the 14 that gave a value. Most of the measurements are of films or were read off figures, and three doubtful ones were left out. Other studies of three of our worst misses, which we looked for only afterwards, differ from those used by up to tenfold and lie nearer to ours, so these figures may overstate our errors up to twofold.", "doubts": ["Some of these results are doubtful; see the notes after them."], "with_the_phonons'_scattering": {"method": "The linearised Boltzmann equation was solved at 295 K, at each functional's own 0 K lattice and without spin–orbit coupling, with harmonic phonons and their couplings from density-functional perturbation theory. It leaves out thermal expansion, anharmonicity, defects and all other scattering. The mean free path is ρλ over the resistivity, averaged over three axes.", "doubts": ["Some of these results are doubtful; see the notes after them."], "by_method": {"r²SCAN": {"Hall_coefficient_1e-10_m3_C": {"field along a": 0.354, "field along c": -2.43, "mean": -0.574}, "resistivity_uohm_cm": {"along a": 35.8, "along c": 114.0, "mean": 46.5}, "mean_free_path_nm": 3.86, "Hall_mobility_cm2_V_s": 1.2, "cell_lengths_A": [4.192, 4.192, 4.397]}, "PBEsol": {"Hall_coefficient_1e-10_m3_C": {"field along a": -0.154, "field along c": -3.57, "mean": -1.29}, "resistivity_uohm_cm": {"along a": 52.6, "along c": 218.0, "mean": 70.4}, "mean_free_path_nm": 2.36, "Hall_mobility_cm2_V_s": 1.8, "cell_lengths_A": [4.183, 4.183, 4.283]}, "RPBE": {"Hall_coefficient_1e-10_m3_C": {"field along a": 0.107, "field along c": -3.5, "mean": -1.1}, "resistivity_uohm_cm": {"along a": 49.6, "along c": 165.0, "mean": 64.7}, "mean_free_path_nm": 2.71, "Hall_mobility_cm2_V_s": 1.7, "cell_lengths_A": [4.237, 4.237, 4.454]}}, "the_resistivity's_lab_check": "This method missed its lab check. At room temperature the main method differed from the measured phonon-limited resistivities of 10 compounds by a factor of 1.6 on average (7 too low). Studies of one compound can differ by 70%. It differed from 16 less certain values, most of which include defects' resistance, by a factor of 1.9 on average (15 too low).", "notes_on_the_results": {"doubts": ["In r²SCAN, PBEsol and RPBE the program warned that its phonons hadn't converged with their meshes."]}}, "Hall_coefficient_at_295_K_for_assumed_scattering_1e-10_m3_C": {"r²SCAN": {"equal_mean_free_paths": {"field along a": -0.195, "field along c": -1.78, "mean": -0.725}, "equal_relaxation_times": {"field along a": 0.699, "field along c": 0.018, "mean": 0.472}}, "PBEsol": {"equal_mean_free_paths": {"field along a": -1.02, "field along c": -1.35, "mean": -1.13}, "equal_relaxation_times": {"field along a": 0.402, "field along c": -0.266, "mean": 0.179}}, "LAK": {"equal_mean_free_paths": {"field along a": 0.182, "field along c": -1.83, "mean": -0.489}, "equal_relaxation_times": {"field along a": 0.695, "field along c": 0.235, "mean": 0.542}}, "HSE06": {"equal_mean_free_paths": {"field along a": -0.284, "field along c": -1.86, "mean": -0.809}, "equal_relaxation_times": {"field along a": 0.512, "field along c": 0.224, "mean": 0.416}}}, "its_mean_for_equal_paths": {"sign": "All 4 methods with a value have it negative, though they share that assumption.", "range_across_methods_1e-10_m3_C": 0.641, "as_percent_of_their_mean_size": 81.0, "equal_times_give_the_opposite_sign_in": ["r²SCAN", "PBEsol", "LAK", "HSE06"]}, "by_band_in_r²SCAN_for_equal_paths": {"about": "The bands near the Fermi level, upwards in energy, but for those with next to no part. Two that a screw axis sticks together on a face of the zone count as one.", "bands": [{"percent_of_the_conductivity": 100.0, "part_of_the_mean_Hall_coefficient_1e-10_m3_C": -0.725}]}, "magnetoresistance": {"about": "The rise of the resistivity in a field, in % and to no finer than 0.001, for equal paths. It depends only on the field times the path. A mean is over fields and currents along x, y and z. These values have no lab check.", "transverse_mean": {"r²SCAN": {"100 T nm": 0.42, "1000 T nm": 18.0}, "PBEsol": {"100 T nm": 0.48, "1000 T nm": 20.0}, "LAK": {"100 T nm": 0.38, "1000 T nm": 17.0}, "HSE06": {"100 T nm": 0.42, "1000 T nm": 19.0}}, "longitudinal_mean": {"r²SCAN": {"100 T nm": 0.23, "1000 T nm": 12.0}, "PBEsol": {"100 T nm": 0.27, "1000 T nm": 13.0}, "LAK": {"100 T nm": 0.22, "1000 T nm": 12.0}, "HSE06": {"100 T nm": 0.22, "1000 T nm": 12.0}}, "in_r²SCAN_at_100_T_nm": {"field along x": {"current along x": 0.18, "current along y": 0.24, "current along z": 0.51}, "field along y": {"current along x": 0.24, "current along y": 0.18, "current along z": 0.51}, "field along z": {"current along x": 0.5, "current along y": 0.5, "current along z": 0.32}}}, "Fermi_surface": {"r²SCAN": {"rho_lambda_1e-16_ohm_m2": {"along a": 16.5, "along c": 26.9, "mean": 19.0}, "mean_speed_1e5_m_s": 7.29, "ballistic_conductance_1e15_S_m2": {"(0001)": 0.292, "(10-10)": 0.428, "(11-20)": 0.424, "(10-11)": 0.396}}, "PBEsol": {"rho_lambda_1e-16_ohm_m2": {"along a": 15.8, "along c": 24.0, "mean": 17.8}, "mean_speed_1e5_m_s": 6.85, "ballistic_conductance_1e15_S_m2": {"(0001)": 0.318, "(10-10)": 0.449, "(11-20)": 0.446, "(10-11)": 0.423}}, "LAK": {"rho_lambda_1e-16_ohm_m2": {"along a": 17.0, "along c": 27.1, "mean": 19.4}, "mean_speed_1e5_m_s": 7.37, "ballistic_conductance_1e15_S_m2": {"(0001)": 0.289, "(10-10)": 0.417, "(11-20)": 0.413, "(10-11)": 0.387}}, "HSE06": {"rho_lambda_1e-16_ohm_m2": {"along a": 16.9, "along c": 25.9, "mean": 19.1}, "mean_speed_1e5_m_s": 8.15, "ballistic_conductance_1e15_S_m2": {"(0001)": 0.299, "(10-10)": 0.421, "(11-20)": 0.417, "(10-11)": 0.394}}}, "at_0_K": {"Hall_coefficient_1e-10_m3_C": {"r²SCAN": {"equal_mean_free_paths": {"field along a": -0.173, "field along c": -1.82, "mean": -0.724}, "equal_relaxation_times": {"field along a": 0.708, "field along c": 0.0, "mean": 0.472}}}, "largest_change_of_a_component_with_finer_meshes_and_sheets_in_r²SCAN": {"equal_mean_free_paths": {"1e-10_m3_C": 0.004, "percent_of_the_largest_component": 0.2}, "equal_relaxation_times": {"1e-10_m3_C": 0.004, "percent_of_the_largest_component": 0.5}}}, "copper_calculated_likewise": {"Hall_coefficient_at_295_K_1e-10_m3_C": {"with_the_phonons'_scattering": {"r²SCAN": -0.399, "PBEsol": -0.389, "RPBE": -0.477}, "equal_mean_free_paths": {"r²SCAN": -0.357, "PBEsol": -0.358, "LAK": -0.35, "HSE06": -0.375}, "equal_relaxation_times": {"r²SCAN": -0.452, "PBEsol": -0.453, "LAK": -0.444, "HSE06": -0.472}}, "transverse_magnetoresistance_at_100_T_nm_percent": {"r²SCAN": 0.027, "PBEsol": 0.027, "LAK": 0.027, "HSE06": 0.028}}, "structure_in_r²SCAN": {"conventional_cell": {"lengths_A": [4.1918, 4.1918, 4.3973], "angles_deg": [90.0, 90.0, 120.0]}, "primitive_vectors_A": [[4.1918, 0.0, 0.0], [-2.0959, 3.6302, 0.0], [0.0, 0.0, 4.3973]], "fractional_sites": [["Ca", 0.0, 0.0, 0.0], ["Al", 0.3333, 0.6667, 0.5], ["Si", 0.6667, 0.3333, 0.5]]}, "notes_on_the_results": {"doubts": ["The mean Hall coefficient's sign depends on the scattering: r²SCAN's for equal paths is the opposite of that for equal times, and so may be wrong."]}, "run_times": ["r²SCAN relaxation of the crystal, with a search for lower electronic states, in our DFT code (3 atoms): 59 s on 32 vCPUs (AMD EPYC).", "r²SCAN Fermi sheets at 295 K, with their orbits in a magnetic field, in our DFT code (3 atoms): 13 s on 16 vCPUs (AMD EPYC).", "r²SCAN Fermi sheets at 0 K, with their orbits in a magnetic field, in our DFT code, 2 runs (3 atoms): 24 to 28 s each on 16 vCPUs (Intel Xeon).", "PBEsol Fermi sheets at 295 K, with their orbits in a magnetic field, in our DFT code (3 atoms): 17 s on 16 vCPUs (Intel Xeon).", "LAK Fermi sheets at 295 K, with their orbits in a magnetic field, in our DFT code (3 atoms): 18 s on 16 vCPUs (Intel Xeon).", "HSE06 Fermi sheets at 295 K, with their orbits in a magnetic field, in our DFT code (3 atoms): 74 s on 16 vCPUs (Intel Xeon).", "r²SCAN phonons and their Hall coefficient, in our DFT code (3 atoms): 228 s on 32 vCPUs (AMD EPYC).", "PBEsol relaxation of the crystal, with a search for lower electronic states, in our DFT code (3 atoms): 19 s on 32 vCPUs (AMD EPYC).", "PBEsol phonons and their Hall coefficient, in our DFT code (3 atoms): 182 s on 32 vCPUs (AMD EPYC).", "RPBE relaxation of the crystal, with a search for lower electronic states, in our DFT code (3 atoms): 28 s on 32 vCPUs (AMD EPYC).", "RPBE phonons and their Hall coefficient, in our DFT code (3 atoms): 190 s on 32 vCPUs (AMD EPYC)."]}